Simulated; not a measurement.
{"material": "amorphous SiO₂/largely crystalline HfO₂ with an oxide layer of 75% Ca and 25% Mg", "family": "dipole layers between amorphous silica and largely crystalline hafnia", "design": {"dopant": "Ca", "codopant": "Mg", "share": 25}, "added_cations_1e14_per_cm2": {"Ca": 5.44, "Mg": 1.81}, "method": "Learned potentials made this structure. NEP89 quenched the two films, and PET-MAD relaxed them, and then, with every mass set to 25 u, melted the middle of the stack at 5000 K, held it at 3200 K for 4.5 ps, cooled it to 1400 K in 9 ps and then to 100 K, and relaxed it. r²SCAN at 500 eV (PAW, Γ point, dipole correction) then relaxed it for up to 12 steps, towards 0.12 eV/Å. Atoms tagged 0 stayed where the potentials put them, and those tagged 2 moved as one body. The undoped stacks' and crystalline oxides' values were calculated beforehand in the DFT code, with the same PAW files. A threshold shift is the vacuum step of a blank, which is the same stack with a layer of HfO₂, less this stack's.", "check_against_measurements": "This method missed its check: for six elements, differences between mean shifts were 0.32 V off, where 0.25 was allowed and predicting no change gives 0.44. That supports a large change's direction, and not its size. The other quantities are unchecked. No measured shift was compared for Ca.", "limits": "There is no silicon channel, gate metal or fixed charge, and the layer was put at the interface by hand. The potentials have no explicit long-range electrostatics. PET-MAD's energies favour large dipoles more than r²SCAN's do, so it probably exaggerates differences between layers. The slab's free faces can set its gap. The melt's height is fixed by an assumed volume for each oxide, which the added thickness mostly repeats.", "note": "This is one small glass. Its step scatters from glass to glass by 0.6 to 1.2 V, depending on the layer, so only the mean of many is a prediction. A state's shares are as the DFT code divides it among the atoms, and another division would give other shares.", "zero_of_the_shifts": "The blank only adds HfO₂ to HfO₂, which should shift nothing, yet its vacuum step lies 0.26 ± 0.05 V from that of the stack with no layer, for an unknown cause. So the zero of these shifts is unsure by about that much, and those from the blank were mostly more negative than the measured ones.", "threshold_shift_of_all_cells_V": {"mean": -0.756, "standard_error": 0.079, "cells": 127, "mean_from_the_stack_with_no_layer": -0.495}, "r2SCAN": {"vacuum_step_hafnia_less_silica_eV": 1.605, "slab_gap_eV": 2.518, "highest_filled_state_shares": {"Si": 0.0, "O": 0.93, "Hf": 0.04, "Ca": 0.03, "Mg": 0.0}, "lowest_empty_state_shares": {"Si": 0.26, "O": 0.67, "Hf": 0.0, "Ca": 0.06, "Mg": 0.01}, "threshold_shift_V": -2.872, "largest_force_left_eV_per_angstrom": 0.045, "dopants": {"Ca": {"effective_coordination_number": 4.32, "oxygen_bond_angstrom": 2.304, "share_of_its_oxygens_on_Si": 0.43, "share_of_its_oxygens_on_Hf": 0.57}, "Mg": {"effective_coordination_number": 3.81, "oxygen_bond_angstrom": 1.972, "share_of_its_oxygens_on_Si": 0.5, "share_of_its_oxygens_on_Hf": 0.5}}, "Si_O_Si_bridges": 45, "oxygens_on_one_Si": 6, "O_O_bonds": 0}, "structure_from_the_learned_potentials": {"cell_angstrom": [10.5, 10.5, 29.0], "elements": "Si O Si O O O O O O Si O O Si O O O Si O O O Si O O O Si O O O O O Si O Si Si Si Si Si Si O O O O O Si Si O O O Si O O Si O Si Si O O Si O Si O O O O Si O O O O O Si O O O O Hf O O O O Hf O O Hf O Hf Hf O O O O O Hf O Hf O Hf O Hf Hf Hf O Hf O Hf O Hf O Hf O O Hf O O Hf O Hf O O O O O O Hf Hf Hf Hf O O O O Hf O O O O O O O O O Hf O O Ca O Ca O Ca Ca O Ca Ca O O O O O Mg Mg", "tags": "1101011001111011100000001111101011110001110010010010100110011011100100011222211212221212111121121112121222112221121122111211122112222222111122121111111111111111", "positions_angstrom": [[8.13, 2.637, 12.121], [5.412, 1.079, 14.446], [9.562, 9.841, 6.773], [0.266, 5.907, 11.399], [8.583, 8.67, 6.165], [0.504, 3.636, 12.594], [2.037, 1.551, 12.302], [3.155, 3.699, 8.328], [9.185, 4.072, 6.068], [3.669, 5.206, 12.93], [2.504, 10.466, 10.336], [10.295, 8.455, 12.135], [7.627, 7.442, 9.905], [2.905, 9.26, 8.061], [3.804, 8.258, 10.495], [5.877, 3.613, 10.165], [2.583, 8.981, 9.65], [1.441, 1.63, 7.764], [7.373, 2.01, 6.248], [2.531, 6.176, 7.778], [7.741, 3.559, 6.699], [5.068, 5.57, 8.058], [2.299, 7.861, 5.837], [6.284, 1.317, 8.519], [3.055, 0.386, 11.814], [1.407, 2.955, 10.118], [9.235, 7.266, 9.929], [5.216, 5.159, 12.332], [6.863, 10.397, 12.57], [8.574, 0.166, 7.79], [6.864, 8.742, 12.616], [7.752, 3.458, 8.355], [3.846, 8.15, 12.132], [6.897, 2.587, 9.415], [5.5, 5.115, 10.708], [5.813, 1.1, 12.937], [7.122, 0.737, 7.263], [2.515, 6.272, 6.16], [0.587, 4.054, 7.783], [3.046, 9.482, 12.688], [4.572, 0.97, 11.861], [3.974, 5.494, 10.165], [2.121, 0.061, 5.86], [1.067, 1.28, 6.195], [10.01, 4.923, 12.478], [4.037, 5.784, 5.683], [10.129, 0.573, 5.86], [1.26, 8.07, 9.964], [3.575, 5.255, 8.612], [0.416, 9.106, 7.285], [8.601, 4.191, 11.991], [7.108, 8.424, 6.864], [9.104, 1.634, 12.9], [5.492, 5.781, 6.497], [1.964, 9.177, 6.735], [7.375, 8.596, 11.033], [5.357, 8.17, 12.688], [1.657, 3.068, 8.5], [7.347, 8.009, 8.423], [1.721, 3.054, 11.721], [6.682, 6.175, 10.317], [6.373, 9.893, 6.704], [3.144, 6.792, 12.725], [2.948, 4.035, 12.064], [0.048, 7.448, 10.899], [0.985, 2.749, 5.486], [1.237, 5.369, 5.612], [7.912, 1.99, 10.577], [6.233, 7.219, 6.231], [6.572, 4.59, 6.171], [0.334, 4.105, 6.183], [9.779, 5.725, 13.835], [2.305, 1.526, 17.982], [2.353, 8.242, 21.694], [0.59, 3.308, 23.509], [4.102, 7.128, 21.981], [5.848, 5.721, 21.495], [0.51, 1.596, 19.836], [4.164, 1.603, 19.857], [7.606, 0.501, 23.446], [5.864, 0.22, 19.376], [4.098, 3.312, 23.507], [0.596, 0.499, 23.452], [4.096, 1.877, 21.982], [5.894, 6.827, 17.886], [0.602, 7.125, 21.987], [9.356, 5.466, 19.413], [7.594, 3.311, 23.505], [7.84, 3.201, 15.97], [7.606, 9.573, 19.697], [2.225, 9.254, 17.787], [0.666, 4.346, 19.616], [9.344, 4.461, 23.082], [9.383, 1.502, 17.713], [5.801, 5.45, 19.349], [2.34, 0.464, 21.497], [9.332, 0.207, 19.313], [2.422, 6.739, 17.661], [7.567, 2.913, 18.073], [2.344, 4.46, 23.082], [2.261, 0.102, 19.369], [5.846, 2.992, 21.687], [0.508, 8.111, 17.865], [4.094, 5.752, 23.448], [0.592, 1.874, 21.98], [4.108, 8.56, 23.509], [7.564, 8.12, 18.273], [0.576, 6.882, 19.66], [5.847, 4.462, 23.076], [7.602, 8.561, 23.507], [5.852, 8.244, 21.685], [4.128, 8.105, 17.995], [9.371, 4.012, 17.981], [9.345, 5.721, 21.501], [2.36, 5.52, 19.308], [7.542, 4.367, 19.565], [9.355, 9.713, 23.078], [9.356, 8.242, 21.694], [4.056, 6.867, 19.808], [5.796, 4.035, 17.739], [0.492, 9.557, 19.515], [0.607, 8.557, 23.514], [6.612, 2.542, 12.752], [4.082, 2.83, 18.187], [0.631, 2.868, 18.165], [7.597, 1.877, 21.976], [5.855, 9.71, 23.077], [7.631, 6.881, 19.88], [4.097, 9.612, 19.441], [5.849, 0.468, 21.495], [7.593, 5.753, 23.454], [7.602, 7.128, 21.981], [4.099, 0.501, 23.45], [2.343, 2.989, 21.697], [9.35, 0.467, 21.491], [2.338, 5.716, 21.499], [3.453, 4.933, 14.5], [4.068, 4.356, 19.598], [5.961, 9.358, 17.766], [5.832, 1.51, 17.805], [0.596, 5.75, 23.459], [2.353, 9.71, 23.082], [7.612, 1.626, 19.769], [9.344, 2.995, 21.689], [9.425, 1.777, 15.398], [4.074, 8.455, 16.034], [9.457, 5.051, 16.016], [9.231, 9.237, 17.725], [5.728, 3.336, 15.24], [2.546, 7.137, 15.345], [7.922, 8.26, 13.669], [4.505, 0.189, 16.195], [9.08, 10.347, 11.543], [3.924, 2.537, 16.158], [0.527, 3.208, 15.988], [0.386, 7.71, 15.758], [9.155, 6.661, 17.757], [2.366, 4.078, 17.739], [9.772, 7.717, 14.062], [2.421, 3.646, 15.754]]}, "structure_after_r2SCAN": {"cell_angstrom": [10.5, 10.5, 29.0], "elements": "Si O Si O O O O O O Si O O Si O O O Si O O O Si O O O Si O O O O O Si O Si Si Si Si Si Si O O O O O Si Si O O O Si O O Si O Si Si O O Si O Si O O O O Si O O O O O Si O O O O Hf O O O O Hf O O Hf O Hf Hf O O O O O Hf O Hf O Hf O Hf Hf Hf O Hf O Hf O Hf O Hf O O Hf O O Hf O Hf O O O O O O Hf Hf Hf Hf O O O O Hf O O O O O O O O O Hf O O Ca O Ca O Ca Ca O Ca Ca O O O O O Mg Mg", "tags": "1101011001111011100000001111101011110001110010010010100110011011100100011222211212221212111121121112121222112221121122111211122112222222111122121111111111111111", "positions_angstrom": [[8.047, 2.631, 12.056], [5.144, 1.116, 14.191], [9.562, 9.841, 6.773], [0.265, 5.832, 11.275], [8.583, 8.67, 6.165], [0.452, 3.642, 12.574], [1.936, 1.555, 12.266], [3.155, 3.699, 8.328], [9.185, 4.072, 6.068], [3.554, 5.232, 12.824], [2.303, 10.437, 10.296], [10.279, 8.399, 12.014], [7.606, 7.403, 9.89], [2.905, 9.26, 8.061], [3.776, 8.317, 10.458], [5.824, 3.62, 10.105], [2.524, 8.964, 9.63], [1.441, 1.63, 7.764], [7.373, 2.01, 6.248], [2.531, 6.176, 7.778], [7.741, 3.559, 6.699], [5.068, 5.57, 8.058], [2.299, 7.861, 5.837], [6.284, 1.317, 8.519], [2.95, 0.416, 11.719], [1.336, 2.941, 10.086], [9.201, 7.184, 9.867], [5.139, 5.156, 12.313], [6.66, 10.473, 12.312], [8.574, 0.166, 7.79], [6.753, 8.848, 12.505], [7.752, 3.458, 8.355], [3.794, 8.19, 12.096], [6.871, 2.594, 9.4], [5.468, 5.106, 10.706], [5.635, 1.181, 12.721], [7.122, 0.737, 7.263], [2.515, 6.272, 6.16], [0.587, 4.054, 7.783], [3.029, 9.544, 12.626], [4.428, 1.074, 11.593], [3.963, 5.536, 10.145], [2.121, 0.061, 5.86], [1.067, 1.28, 6.195], [9.954, 4.915, 12.376], [4.037, 5.784, 5.683], [10.129, 0.573, 5.86], [1.243, 7.98, 9.856], [3.575, 5.255, 8.612], [0.416, 9.106, 7.285], [8.557, 4.169, 11.892], [7.108, 8.424, 6.864], [8.98, 1.617, 12.854], [5.492, 5.781, 6.497], [1.964, 9.177, 6.735], [7.341, 8.575, 10.973], [5.31, 8.152, 12.633], [1.657, 3.068, 8.5], [7.347, 8.009, 8.423], [1.653, 3.058, 11.688], [6.666, 6.139, 10.301], [6.373, 9.893, 6.704], [3.059, 6.819, 12.588], [2.89, 4.047, 11.922], [0.035, 7.377, 10.801], [0.985, 2.749, 5.486], [1.237, 5.369, 5.612], [7.899, 1.987, 10.514], [6.233, 7.219, 6.231], [6.572, 4.59, 6.171], [0.334, 4.105, 6.183], [9.653, 5.799, 13.656], [1.93, 1.599, 17.678], [1.977, 8.297, 21.376], [0.214, 3.364, 23.191], [3.726, 7.184, 21.662], [5.471, 5.777, 21.177], [0.148, 1.642, 19.532], [3.778, 1.645, 19.531], [7.23, 0.557, 23.128], [5.512, 0.266, 19.073], [3.722, 3.368, 23.189], [0.22, 0.555, 23.134], [3.72, 1.933, 21.664], [5.532, 6.885, 17.57], [0.226, 7.181, 21.669], [8.982, 5.541, 19.101], [7.218, 3.367, 23.187], [7.508, 3.204, 15.693], [7.238, 9.608, 19.381], [1.911, 9.352, 17.483], [0.307, 4.406, 19.324], [8.968, 4.516, 22.764], [9.009, 1.556, 17.475], [5.43, 5.508, 19.038], [1.964, 0.52, 21.179], [8.973, 0.236, 19.039], [2.061, 6.818, 17.39], [7.199, 2.955, 17.814], [1.968, 4.516, 22.764], [1.925, 0.181, 19.075], [5.47, 3.048, 21.369], [0.199, 8.203, 17.606], [3.718, 5.808, 23.13], [0.216, 1.93, 21.662], [3.732, 8.616, 23.191], [7.212, 8.172, 17.943], [0.194, 6.937, 19.341], [5.471, 4.518, 22.758], [7.225, 8.616, 23.189], [5.476, 8.3, 21.367], [3.788, 8.167, 17.716], [9.001, 4.052, 17.718], [8.969, 5.776, 21.183], [1.997, 5.569, 19.015], [7.156, 4.416, 19.259], [8.979, 9.769, 22.76], [8.979, 8.298, 21.376], [3.697, 6.918, 19.482], [5.425, 4.091, 17.402], [0.16, 9.614, 19.216], [0.23, 8.613, 23.196], [6.495, 2.583, 12.578], [3.71, 2.876, 17.89], [0.265, 2.926, 17.909], [7.221, 1.932, 21.658], [5.479, 9.766, 22.759], [7.269, 6.929, 19.544], [3.756, 9.66, 19.152], [5.473, 0.524, 21.177], [7.217, 5.809, 23.136], [7.226, 7.183, 21.663], [3.722, 0.557, 23.132], [1.967, 3.044, 21.379], [8.974, 0.523, 21.172], [1.962, 5.772, 21.181], [3.234, 4.944, 14.356], [3.704, 4.4, 19.287], [5.601, 9.42, 17.443], [5.464, 1.57, 17.498], [0.22, 5.805, 23.141], [1.977, 9.766, 22.764], [7.234, 1.664, 19.462], [8.968, 3.051, 21.371], [9.086, 1.691, 15.261], [3.741, 8.469, 15.72], [9.04, 4.988, 15.753], [8.89, 9.295, 17.43], [5.375, 3.39, 15.084], [2.233, 7.108, 15.151], [7.898, 8.565, 13.538], [4.14, 0.212, 15.915], [9.037, 10.287, 11.623], [3.544, 2.517, 15.851], [0.138, 3.215, 15.719], [0.171, 7.897, 15.516], [8.778, 6.696, 17.398], [1.999, 4.144, 17.426], [9.636, 7.772, 13.915], [2.035, 3.614, 15.492]]}, "run_times": ["melt and quench of 2 cells with the learned potential PET-MAD, 64 runs (160 atoms): 1,933 to 5,438 s each on 4 vCPUs (AMD EPYC, Intel Xeon).", "r²SCAN relaxation, 127 runs (160 atoms): 93 to 488 s each on 16 vCPUs (AMD EPYC, Intel Xeon).", "HSE06 single point, 4 runs (160 atoms): 426 to 916 s each on 16 vCPUs (AMD EPYC, Intel Xeon)."]}